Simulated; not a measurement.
{"formula": "Rh4PdPt8", "space_group": "C2/m", "property": "relaxed structure and formation energy", "method": {"name": "r²SCAN", "program": "dft", "known_error": "On alloys and other crystals with few anions or none in our tests, it missed measured formation enthalpies by 0.05 eV per atom and volumes by 1.5% on average. Its competing phases and elements may have used any of our builds. Put on one zero, their energies agreed within 0.13 meV per atom in nine of ten, but about one magnetic run in fifty ended in another state."}, "notes": ["A learned potential took the relaxation's first steps, and DFT finished it. No distortion of lower symmetry was looked for, except any that an order of spins or orbitals brings, so the crystal may be unstable against one.", "The values with spin–orbit coupling rest on a further run, with no atom moved and the spins started along c. All the others leave it out.", "The hull is built from a list of measured and predicted phases of these elements, in the same method. Most of those were relaxed by a learned potential and then loosely by DFT, which in a few left the potential's cell as it was.", "In our tests the cohesive energies of 22 transition metals missed by 0.4 eV per atom on average, and a compound carries its elements' errors in proportion.", "The states at the Fermi level are averaged over about 0.1 eV.", "A label such as Rh1 counts that element's sites, in the structure's order.", "The formation energy is relative to fcc Rh, fcc Pd (ferromagnetic in r²SCAN, unlike the real metal; the moments lower that metal by about 10 meV per Pd atom) and fcc Pt.", "Our list of phases has no other structure of this formula, so none was compared.", "The magnetic orders were compared without spin–orbit coupling, which is strong on Rh, and can change which is lowest.", "r²SCAN can give a metal moments that are too large, or that the real one lacks, and can choose the wrong order."], "structure": {"cell": {"a": 8.751, "b": 3.893, "c": 11.383, "beta": 94.56}, "sites": [["Rh", "4i", 0.1537, 0, 0.5371], ["Rh", "4i", 0.3847, 0, 0.8454], ["Pd", "2a", 0, 0, 0], ["Pt", "4i", 0.0779, 0, 0.7692], ["Pt", "4i", 0.2305, 0, 0.3098], ["Pt", "4i", 0.3072, 0, 0.0765], ["Pt", "4i", 0.4602, 0, 0.6144]], "relaxed_in": "r²SCAN", "before_relaxation": {"source": "a calculated one from the Alexandria database", "space_group": "C2/m", "cell": {"a": 8.796, "b": 3.916, "c": 11.479, "beta": 94.45}, "sites": [["Rh", "4i", 0.154, 0, 0.5373], ["Rh", "4i", 0.383, 0, 0.8446], ["Pd", "2a", 0, 0, 0], ["Pt", "4i", 0.0752, 0, 0.7696], ["Pt", "4i", 0.2325, 0, 0.3092], ["Pt", "4i", 0.3075, 0, 0.0767], ["Pt", "4i", 0.46, 0, 0.6137]]}}, "values": {"formation_energy_eV_per_atom": -0.024, "energy_above_hull_meV_per_atom": 7, "cohesive_energy_eV_per_atom": 5.51, "band_gap_eV": 0.0, "states_at_fermi_level_per_eV_per_atom": 1.3, "unenhanced_sommerfeld_coefficient_mJ_per_K2_per_mol_of_atoms": 3.06, "density_g_per_cm3": 17.86, "volume_Å3_per_atom": 14.87, "magnetic_order": "ferromagnetic", "kind_of_order_is_decided_in_this_method": true, "net_moment_μB_per_formula_unit": 6.82, "formation_energy_with_spin_orbit_eV_per_atom": -0.028, "band_gap_with_spin_orbit_eV": 0.0, "states_at_fermi_level_with_spin_orbit_per_eV_per_atom": 1.34, "dimensions_of_bonding": 3, "is_polar": false, "nearest_neighbours_Å": {"Rh–Pt": 2.72, "Pt–Pt": 2.75, "Pd–Pt": 2.76}, "neighbours": {"Rh1": "9 Pt at 2.72 to 2.78 Å and 3 Rh at 2.75 Å [cuboctahedron]", "Rh2": "10 Pt (1 at 2.75, 5 at 2.76 and 4 at 2.77 Å) and 2 Pd at 2.76 Å [cuboctahedron]", "Pd": "8 Pt (6 at 2.76 and 2 at 2.77 Å) and 4 Rh at 2.76 Å [cuboctahedron]", "Pt1": "4 Rh (1 at 2.75, 2 at 2.76 and 1 at 2.78 Å), 7 Pt (2 at 2.76, 4 at 2.77 and 1 at 2.78 Å) and 1 Pd at 2.77 Å [cuboctahedron]", "Pt2": "5 Rh (1 at 2.72, 2 at 2.75 and 2 at 2.77 Å) and 7 Pt at 2.75 to 2.79 Å [cuboctahedron]", "Pt3": "5 Pt (2 at 2.75, 2 at 2.76 and 1 at 2.79 Å), 3 Pd at 2.76 Å and 4 Rh (2 at 2.76 and 2 at 2.77 Å) [cuboctahedron]", "Pt4": "6 Rh (2 at 2.74, 2 at 2.76 and 2 at 2.77 Å) and 6 Pt (3 at 2.75 and 3 at 2.77 Å) [cuboctahedron]"}, "shortest_distances_of_other_pairs_Å": {"Pd–Pd": 3.89}, "lowest_mixture_of_other_formulas": [{"formula": "RhPt", "space_group": "I4_1/amd", "share_of_atoms": 0.5, "formation_energy_eV_per_atom": -0.029, "structure_is_from": "Alexandria"}, {"formula": "RhPdPt6", "space_group": "P4/mmm", "share_of_atoms": 0.462, "formation_energy_eV_per_atom": -0.033, "structure_is_from": "Alexandria"}, {"formula": "PdPt", "space_group": "R-3m", "share_of_atoms": 0.038, "formation_energy_eV_per_atom": -0.04, "structure_is_from": "the Materials Project"}], "energy_above_that_mixture_meV_per_atom": 7}, "run_times": {"relaxation_and_ground_state": ["The learned potential PET-MAD, first guess at the structure, which DFT may not use (13 atoms): 10 s on 4 vCPUs (Intel Xeon).", "r²SCAN single point (13 atoms, 48 k-points, spin-polarised): 48 s on 4 vCPUs (Intel Xeon).", "r²SCAN single point, 52 runs: from 6 s (13 atoms, 240 k-points, light settings) to 2.8 min (26 atoms, 320 k-points, spin-polarised) on 16 vCPUs, summing to 42 min.", "r²SCAN relaxation, 2 runs (spin-polarised, 4 steps): 67 s (13 atoms, 225 k-points) and 1.9 min (26 atoms, 120 k-points) on 16 vCPUs (Intel Xeon).", "r²SCAN single point, 2 runs (13 atoms, 240 k-points, spin-polarised, light settings): 44 to 72 s each on 16 vCPUs (AMD EPYC).", "r²SCAN single point with band energies (13 atoms, 640 k-points, bands at 315 k-points, spin-polarised): 2.6 min on 16 vCPUs (AMD EPYC).", "r²SCAN single point with density of states (13 atoms, 120 k-points, 960-point k-mesh for the density of states, spin-polarised): 57 s on 16 vCPUs (Intel Xeon).", "r²SCAN+SOC single point with density of states (13 atoms, 120 k-points, 960-point k-mesh for the density of states): 2.8 min on 16 vCPUs (Intel Xeon).", "Together these used 14 vCPU-hours."]}}